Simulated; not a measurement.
{"formula": "KNaTa2O6", "space_group": "P4/mmm", "property": "effective masses", "method": {"name": "r²SCAN without spin–orbit coupling or phonons, as the bare bands' conductivity masses, averaged over each edge's carriers at 300 K", "program": "The DFT code and BoltzTraP2 26.3.1", "known_error": "In our tests against HSE06 with spin–orbit coupling, r²SCAN's mean masses were 8% off for the electrons of 12 semiconductors and 13% off for the holes of nine, which were mostly too light."}, "notes": ["A carrier's mass is the harmonic mean over directions.", "The distance to the next band is the least at one k-point, among the states within 0.1 eV of the edge.", "Spin–orbit coupling on its heavy atoms can change the masses markedly.", "The remaining notes are on the crystal's structure and ground state.", "The gap in r²SCAN is typically 20 to 30% too narrow, by our tests.", "With spin–orbit coupling a gap in r²SCAN is usually too narrow, so it needn't be nearer the real one than the gap without."], "structure": {"cell": {"a": 5.612, "c": 3.967}, "sites": [["K", "1a", 0, 0, 0], ["Na", "1c", 0.5, 0.5, 0], ["Ta", "2e", 0, 0.5, 0.5], ["O", "2f", 0, 0.5, 0], ["O", "4k", 0.2521, 0.2521, 0.5]], "relaxed_in": "r²SCAN", "starting_structure": "a calculated one, made by putting other elements into a structure from the Materials Project or the Crystallography Open Database and relaxing it with the learned potential PET-OMat"}, "values": {"electron_mass_mₑ": 0.46, "electron_masses_by_direction_mₑ": {"in the ab plane": 0.45, "along c": 0.47}, "electron_density_of_states_mass_mₑ": 1.8, "effective_density_of_conduction_states_at_300_K_per_cm3": 6.1e+19, "conduction_bottom_at": "Γ", "distance_to_the_next_conduction_band_eV": 0.0, "hole_mass_mₑ": 2.0, "hole_masses_by_direction_mₑ": {"in the ab plane": 2.0, "along c": 2.0}, "hole_density_of_states_mass_mₑ": 8.3, "effective_density_of_valence_states_at_300_K_per_cm3": 6e+20, "valence_top_at": "Z", "distance_to_the_next_valence_band_eV": 0.0}, "ground_state": {"method": "r²SCAN", "program": "dft", "energy_above_hull_meV_per_atom": 13, "magnetic_order": "none"}, "notes_on_the_results": {"notes": ["Three bands meet at the conduction bottom, to within 5 meV.", "Three bands meet at the valence top, to within 5 meV."]}, "run_times": {"this_property": ["r²SCAN single point with band energies (10 atoms, 72 k-points, bands at 58 k-points): 6 s on 4 vCPUs (AMD EPYC).", "r²SCAN single point with band energies, 5 runs (10 atoms, 72 k-points): from 4 s (bands at 249 k-points) to 7 s (bands at 246 k-points) on 16 vCPUs, summing to 26 s.", "BoltzTraP2, band interpolation and Boltzmann transport (10 atoms, 6 bands, 791 irreducible k-points): 30 s on 4 vCPUs (Intel Xeon).", "Together these used 9.3 vCPU-minutes."]}}